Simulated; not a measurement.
{"formula": "TiIrZnGa", "space_group": "F-43m", "property": "spin–orbit splittings at the band edges", "method": {"name": "r²SCAN with spin–orbit coupling", "program": "dft", "known_error": "In our tests on 11 semiconductors with no atom heavier than tellurium, r²SCAN's split-off energies were typically 5% under the measured ones (in Carrier and Wei, arXiv:cond-mat/0403409), while its gaps are usually too narrow, and its spin splittings have had only one test against measurement (Sakano et al., arXiv:1205.3005)."}, "notes": ["The bands, and so the gap, were made self-consistent with spin–orbit coupling, with no atom moved.", "The remaining notes are on the crystal's structure and ground state.", "In an intermetallic compound, boride, carbide or silicide of a transition metal, the gap in r²SCAN can be too wide as well as too narrow."], "caution": "Some of these results are doubtful; see the notes after them.", "values": {"r²SCAN_gap_without_the_coupling_eV": 0.42, "r²SCAN_gap_with_the_coupling_eV": 0.39, "valence_top_at": "L", "conduction_bottom_at": "X", "valence_spin_splitting_meV": 0, "valence_spin_splitting_coefficient_α_eV_Å": "under 0.05", "conduction_spin_splitting_meV": 0, "conduction_spin_splitting_coefficient_α_eV_Å": 0.05}, "structure": {"cell": {"a": 6.123}, "sites": [["Ti", "4a", 0, 0, 0], ["Ir", "4c", 0.25, 0.25, 0.25], ["Zn", "4d", 0.75, 0.75, 0.75], ["Ga", "4b", 0.5, 0.5, 0.5]], "relaxed_in": "r²SCAN", "starting_structure": "a calculated one from the Alexandria database"}, "ground_state": {"method": "r²SCAN", "program": "dft", "energy_above_hull_meV_per_atom": 88, "magnetic_order": "none"}, "notes_on_the_results": {"notes": ["r²SCAN's gap with the coupling, 0.39 eV, is well under HSE06's with spin–orbit coupling, 0.69, which can make the spin splittings many times too large.", "Without the coupling, neither edge is a threefold level that lies clear of the other bands, so no split-off energy is given.", "Spins at the valence edge: the band's two branches lie within 1 meV of each other. Near L they have no splitting that is linear in k, or one with a coefficient under 0.05 eV Å. The fit gives about 0.034, which is too small to be resolved here.", "Spins at the conduction edge: the band's two branches lie within 1 meV of each other. Near X they part by 2αk, with a linear coefficient α of 0.05 eV Å across [1 0 0] and next to nothing along it. The spins turn the opposite way to k as k goes round the point, in Dresselhaus's pattern. Their component along any one axis makes up at most 50% of their squared length, with each direction of k weighted by its splitting squared. The points that are equivalent to it, or nearly, have other axes, and over them all the share is 33%. Rashba's pattern makes up 0% of the spins' squared length, with the same weights."]}, "run_times": {"this_property": ["r²SCAN+SOC single point with band energies (4 atoms, 7×7×7 k-mesh, with a search for the band edges over many further k-points): 13 s on 4 vCPUs (AMD EPYC)."]}}